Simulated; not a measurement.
{"title": "The resistivity that dilute N adds to Cu", "method": "Plane-wave PAW DFT in our DFT code, at 570 eV with a Fermi–Dirac smearing of 0.1 eV. In a small cell of 64 sites, r²SCAN relaxed each defect from one or more shaken starts with no symmetry, and the lowest end was searched for lower electronic and magnetic states in each functional but LAK, which is run without spin, and only where r²SCAN finds no moment. A moment that gains under 0.01 eV is dropped. That form, and up to two within 0.2 eV of it, were then relaxed with their symmetry held in a large cell of 216 sites at the crystal's own lattice, which chose between them. The resistivity is that of a lone defect in the infinite metal, to all orders in the large cell's self-consistent potential (on 3×3×3 k-points), and is averaged over its equivalent sites and orientations. One at.% is one defect for each 100 of the crystal's atoms. PBEsol, RPBE and LAK take the same structure, scaled to their own volume of the crystal. It's the cold, dilute limit, with no phonons, clusters or Kondo effect, and with no spin–orbit coupling unless that is named.", "our tests": "In our r²SCAN tests on about ten symmetric defects in six good metals, a denser mesh or a smearing of 0.04 eV changed the resistivity by at most 2%, and a cell of half the size by at most 4% (or 5% for one very weak scatterer). On 28 impurities' places, about twice as many fresh starts of the same kinds found nothing lower by more than about 0.01 eV, but other kinds of start often did. The functionals' spread is no bound on the error. Every guest between the sites also had a separate search, which began with it in a host atom's place. That found a lower form for about one in twelve, all in compounds, and their records give that form or tell of it. About half of all the guests between the sites also had a wider search in VASP, which led to a form lower than ours for about 4% of them, so some of the rest probably have one too. Where H, B, C, N, O, F, P, S, Cl or Ar stands for a host atom, it was also searched from farther off that site. That found a lower form or pair at about one site in five, as their records say. Other guests had that search only in a few roomy hosts. About 600 of the searched sites also had a wider search in VASP, which led to a still lower form or pair at about 4% of them, so some of the rest probably have one too.", "lab check": "This method passed its lab check on elemental metals. The main method differed from the measured residual resistivities of 67 solutes and vacancies, in 12 elemental metals, by 30% on average, where our limit for passing is 35%. The 6 vacancies were off by a factor of 1.6 on average (5 too high), and the 12 solutes in cobalt by a factor of 1.6 on average (11 too low). The worst was a magnetic solute, too low by a factor of 4.9 in r²SCAN, but within a quarter in three other functionals. The main method differed from 6 less certain values, among them Ru's only two, by a factor of 2.3 on average. We found no measurement for Rh, Ir or a compound.", "host": {"formula": "Cu", "structure": "fcc", "space group": "Fm-3m (225)", "a, b and c in r²SCAN, Å": [3.576, 3.576, 3.576]}, "defects": [{"defect": "N between the sites", "the added resistivity in the dilute limit, in µΩ·cm per at.%, as a mean over directions": {"r²SCAN": 9.32, "PBEsol": 9.26, "RPBE": 9.36, "LAK": 9.47}, "the methods' range, as % of their mean": 2, "that resistivity from the small cell, in r²SCAN": {"relaxed": 9.3}, "the relaxed defect, in r²SCAN": {"nearest atoms' distances from it, Å (and those of their sites in the perfect crystal)": ["6 Cu at 1.91 (1.79)"], "largest move of a host atom, Å": 0.13, "swelling of the crystal at a fixed number of sites, Å³, from the stress": 10.0, "Bader charge, e": -1.26}, "search": {"starts": 3, "of which ended in this form": 2, "next lowest ends, in r²SCAN": [{"eV higher, in the small cell": 1.15, "nearest atoms": {"Cu": 4}, "shortest distance, Å": 1.8}]}}, {"defect": "N bound to a vacancy on the Cu site", "the added resistivity in the dilute limit, in µΩ·cm per at.%, as a mean over directions": {"r²SCAN": 9.84, "PBEsol": 9.73, "RPBE": 9.89, "LAK": 10.1}, "the methods' range, as % of their mean": 4, "that resistivity from the small cell, in r²SCAN": {"relaxed": 9.79, "with the host's atoms left on their sites": 9.83}, "the relaxed defect, in r²SCAN": {"nearest atoms' distances from it, Å (and those of their sites in the perfect crystal)": ["4 Cu at 1.89 (1.79)", "1 Cu at 1.97 (1.94)"], "largest move of a host atom, Å": 0.1, "distance from the site's middle, Å": 1.64, "swelling of the crystal at a fixed number of sites, Å³, from the stress": 3.8, "Bader charge, e": -1.16}, "search": {"starts": 4, "of which ended in this form": 4}}], "where it sits": {"about": "Each place's energy over the lowest one's, in eV, with any host atom that it replaces returned to the crystal. Vibrations are left out, and this doesn't say how much dissolves.", "between the sites": {"r²SCAN": 0.0, "PBEsol": 0.0, "RPBE": 0.0}, "bound to a vacancy on the Cu site": {"r²SCAN": 0.82, "PBEsol": 0.89, "RPBE": 0.7}}, "series": ["The resistivity of N between the sites in conductors for wiring", "The resistivity of foreign atoms between the sites of Cu", "The resistivity of N in place of an atom in conductors for wiring", "The resistivity of foreign atoms on the Cu site of Cu"], "structures, in r²SCAN": {"crystal": {"primitive vectors, Å": [[0.0, 1.7879, 1.7879], [1.7879, 0.0, 1.7879], [1.7879, 1.7879, 0.0]], "atoms, Å": ["Cu 0 0 0"], "supercell, in primitive vectors": [[6, 0, 0], [0, 6, 0], [0, 0, 6]]}, "N between the sites": {"place in the crystal, Å": [1.788, 1.788, 1.788], "nearest atoms, from there": ["N 0 0 0", "Cu 0 0 -1.914", "Cu 0 -1.914 0", "Cu 1.914 0 0", "Cu -1.914 0 0", "Cu 0 1.914 0", "Cu 0 0 1.914", "Cu -1.814 -1.814 -1.814", "Cu 1.814 1.814 -1.814", "Cu 1.814 -1.814 1.814", "Cu 1.814 1.814 1.814", "Cu -1.814 -1.814 1.814", "Cu -1.814 1.814 -1.814", "Cu -1.814 1.814 1.814", "Cu 1.814 -1.814 -1.814"]}, "N bound to a vacancy on the Cu site": {"place in the crystal, Å": [0.0, 0.0, 0.0], "nearest atoms, from there": ["N 0 1.636 0", "Cu -1.774 -1.77 0", "Cu 0 -1.77 1.774", "Cu 0 -1.77 -1.774", "Cu 1.774 -1.77 0", "Cu 1.804 -0.022 1.804", "Cu -1.804 -0.022 -1.804", "Cu -1.804 -0.022 1.804", "Cu 1.804 -0.022 -1.804", "Cu 1.882 1.756 0", "Cu 0 1.756 -1.882", "Cu 0 1.756 1.882", "Cu -1.882 1.756 0", "Cu 0 -3.557 0", "Cu 0 -0.019 3.595", "Cu -3.595 -0.019 0", "Cu 3.595 -0.019 0", "Cu 0 -0.019 -3.595", "Cu 0 3.611 0", "Cu -1.783 -3.565 1.783", "Cu 1.783 -3.565 -1.783", "Cu -1.783 -3.565 -1.783", "Cu 1.783 -3.565 1.783"]}}, "run_times": ["r²SCAN relaxation of the perfect crystal in our DFT code (1 atoms): 4 s on 8 vCPUs (AMD EPYC).", "r²SCAN relaxations from several starts, without symmetry, in our DFT code, 2 runs (64 to 65 atoms): 528 to 757 s each on 16 vCPUs (AMD EPYC).", "r²SCAN search for lower electronic states in our DFT code, 2 runs (64 to 65 atoms): 297 to 341 s each on 16 vCPUs (AMD EPYC).", "PBEsol stresses of the perfect crystal, for its volume, in our DFT code (1 atoms): 5 s on 8 vCPUs (AMD EPYC).", "PBEsol search for lower electronic states in our DFT code, 2 runs (64 to 65 atoms): 99 to 118 s each on 16 vCPUs (AMD EPYC).", "RPBE stresses of the perfect crystal, for its volume, in our DFT code (1 atoms): 6 s on 8 vCPUs (AMD EPYC).", "RPBE search for lower electronic states in our DFT code, 2 runs (64 to 65 atoms): 130 to 135 s each on 16 vCPUs (AMD EPYC).", "r²SCAN relaxation in our DFT code, 2 runs (216 to 217 atoms): 79 to 220 s each on 16 vCPUs (AMD EPYC).", "r²SCAN residual resistivity in our DFT code, 5 runs (64 to 217 atoms): 31 to 315 s each on 16 vCPUs (AMD EPYC).", "PBEsol residual resistivity in our DFT code, 2 runs (216 to 217 atoms): 152 to 298 s each on 16 vCPUs (AMD EPYC).", "RPBE residual resistivity in our DFT code, 2 runs (216 to 217 atoms): 161 to 280 s each on 16 vCPUs (AMD EPYC).", "LAK stresses of the perfect crystal, for its volume, in our DFT code (1 atoms): 6 s on 8 vCPUs (AMD EPYC).", "LAK residual resistivity in our DFT code, 2 runs (216 to 217 atoms): 207 to 306 s each on 16 vCPUs (AMD EPYC).", "r²SCAN single point on the perfect supercell in our DFT code, 2 runs (64 to 216 atoms): 12 to 19 s each on 16 vCPUs (AMD EPYC).", "PBEsol single point on the perfect supercell in our DFT code (216 atoms): 17 s on 16 vCPUs (AMD EPYC).", "RPBE single point on the perfect supercell in our DFT code (216 atoms): 21 s on 16 vCPUs (AMD EPYC).", "r²SCAN stresses of the perfect crystal, for its volume, in our DFT code (1 atoms): 7 s on 8 vCPUs (AMD EPYC)."]}